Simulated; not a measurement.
{"formula": "MgAl2Se4", "space_group": "R-3m", "property": "point defect", "of": {"defect": "Al on Mg's site"}, "method": {"name": "HSE06 supercell at one k-point, with the atoms held where r²SCAN+rVV10 left them after a search in PBEsol, and corrected for its size", "program": "VASP 6.6.1, with our DFT code for the band gap and the permittivities, and pydefect 0.10.1 for the correction", "known_error": "This sort of defect wasn't checked systematically, but donors' levels deeper than 0.1 eV were 0.3 eV from measured ones on average, and anion vacancies' 0.5 eV."}, "notes": ["Charges from +1 to −1 were calculated, in a supercell of 49 atoms whose images lie 10.3 Å apart. There, at one mean-value k-point, away from Γ, VASP relaxed ten defect structures with PBEsol, and then, with r²SCAN+rVV10, the best at each charge that the defect held. A relaxation stops, often at its first step in the second functional, once it is predicted to gain under 4 meV more in the first or 8 meV in the second, and that gain is counted. One that runs out of steps may have up to 50 meV left. The size correction (after Kumagai and Oba) uses a static permittivity of 6.4 to 9.0 by axis.", "Only the nearest neighbours are listed, so longer bonds may be left out.", "The remaining notes are on the crystal's structure and ground state.", "The gap in r²SCAN+rVV10 is typically 20 to 30% too narrow, by our tests."], "caution": "Some of these results are doubtful; see the notes after them.", "values": {"host_band_gap_eV": 2.08, "stable_charges": [1, 0], "further_charges_may_be_stable": true, "transition_levels": [{"charges": "+1/0", "above_valence_band_eV": null, "below_conduction_band_eV": null}]}, "structure": {"cell": {"a": 3.875, "c": 38.693}, "sites": [["Mg", "3a", 0, 0, 0], ["Al", "6c", 0, 0, 0.2372], ["Se", "6c", 0, 0, 0.1234], ["Se", "6c", 0, 0, 0.2962]], "relaxed_in": "r²SCAN+rVV10", "starting_structure": "a calculated one from the Materials Project"}, "ground_state": {"method": "r²SCAN+rVV10", "program": "our DFT code", "energy_above_hull_meV_per_atom": 23, "magnetic_order": "none"}, "notes_on_the_results": {"notes": ["VASP then ran HSE06 on two of the defect's structures and on the perfect cell, with the atoms held. Those are the states that were stable in r²SCAN or might become so, and the hybrid hasn't tested any other charge. The valence-band top is the perfect cell's highest level, moved by r²SCAN's step from its k-point to the true top, and the gap of 2.1 eV is HSE06's by our DFT code.", "As the Fermi level rises through the gap, the defect's charge goes from +1 to 0. (+1/0) isn't settled: at a charge of 0, the search for a trapped electron found only one that has at most a quarter of its orbital on any one atom, and whose depth this method can't give. It isn't known whether the defect can turn negative.", "Counting from the valence-band top, the study from r²SCAN+rVV10's energies, in the same gap, has (+1/0) not settled.", "At a charge of +1, it has 6 Se at 2.56 Å, where Mg had 6 Se at 2.66 Å.", "In HSE06 some of the charge is in a band at a charge of 0, so that state is left out.", "At a charge of −1 the extra electrons spread widely from each of the search's usual starting structures that settled in PBEsol, whose conduction band lies too low. So four distorted starting structures were relaxed again at a k-point where that band lies 0.26 eV higher. None gave a settled structure with those electrons localised in the gap. A DX centre isn't ruled out.", "These further numbers aren't settled. A state at a charge of 0 isn't counted, since some of the charge is in a band. If it is counted, then by HSE06's own states, at +1 and 0, (+1/0) lies 0.21 eV inside the conduction band. The energy of an electron in a wide orbital depends on the cell. At its one k-point, the perfect crystal's lowest empty level lies 0.54 eV above the conduction-band bottom, and the electron gains up to 0.11 eV by exchange with itself.", "The remaining notes are on the crystal's structure and ground state.", "The crystal lies 23 meV per atom above another structure of this formula, one built by analogy with a form of ZnAl₂Se₄, in space group I-4."]}, "run_times": {"this_property": ["Our DFT code, r²SCAN single point, 2 runs (7 atoms): 10 s (256 k-points) and 11 s (64 k-points) on 4 vCPUs.", "Our DFT code, r²SCAN single point with band energies, 3 runs (7 atoms): from 6 s (128 k-points, bands at 4 k-points) to 9 s (64 k-points, bands at 59 k-points) on 4 vCPUs, summing to 23 s.", "Our DFT code, HSE06 single point with band energies (7 atoms, 64 k-points, bands at 2 k-points): 21 s on 16 vCPUs (AMD EPYC).", "Our DFT code, r²SCAN DFPT Γ-point phonons, permittivity and Born charges with their ground state (7 atoms, 98 k-points, 392-point k-mesh for the density and further k-points of its own for the field's response): 3.4 min on 4 vCPUs (Intel Xeon Platinum 8259CL).", "pydefect, finite-size charge corrections, 15 runs: 2 to 3 s each on 4 vCPUs (Intel Xeon), summing to 37 s.", "Its runs, timed or not, include those on the perfect crystal, and the semilocal search for the defect's structures."]}}